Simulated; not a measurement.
{"formula": "NaTmGeO4", "space_group": "Pnma", "property": "orbital make-up of the electronic states", "method": {"name": "r²SCAN, with Löwdin's projections of the states", "program": "our DFT code", "known_error": "In our tests on 61 crystals, our DFT code and VASP agreed within 0.05 eV on a centre and 1 point on a share nine times in ten, but another choice of orbitals often changes a share by 10 to 60% of itself, and typically moves a centre by 0.1 eV, or by 0.3 for an early metal's d and 0.7 for a metal's p."}, "notes": ["Our DFT code projects the states on free atoms' orbitals, made orthogonal by Löwdin's method, and our own script averages over energy, so counts and shares are approximate.", "A shell's centre is the mean energy of the middle 80% of its filled states, over all its element's atoms, and its marks are the means around their 10% and 90% points. Its count includes its share of the bonds, so a formally empty shell has one too.", "What a shell has below the lowest energy that is counted, as in the 2s bands of N, O and F, is left out, so its count can be short.", "Energies are from the valence-band top, and states are counted down to −12 eV, or −17 for Ge 4s. A shell may have gaps between its marks, so its centre is a mean and needn't be a level. Weight in a distant band can pull a mark far out, and the centre too.", "The shares of the highest filled and the lowest empty state are means over any states that are degenerate with them. Those within 0.3 eV can differ, since a flatter band nearby can outweigh that state.", "The d shell of Tm is wide enough to take in part of the neighbours' states, so its weight in the filled states can be too high.", "The remaining notes are on the crystal's structure and ground state.", "Tm is calculated as trivalent, with its 4f electrons held in the core, so their moment and levels are left out. Its PAW file is pslibrary's, regenerated with an added f projector that was set by agreement with VASP.", "Tm's empty 4f level may really lie below the conduction band, and narrow the gap.", "The gap in r²SCAN is usually too narrow, unless a real 4f level lies inside it."], "caution": "Some of these results are doubtful; see the notes after them.", "structure": {"cell": {"a": 11.272, "b": 6.344, "c": 5.231}, "sites": [["Na", "4a", 0, 0, 0], ["Tm", "4c", 0.2233, 0.25, 0.4951], ["Ge", "4c", 0.4022, 0.25, 0.0535], ["O", "4c", 0.0468, 0.25, 0.3279], ["O", "4c", 0.3888, 0.25, 0.7248], ["O", "8d", 0.1752, 0.5402, 0.7091]], "relaxed_in": "r²SCAN", "starting_structure": "a calculated one from the Materials Project"}, "values": {"filled_shells": {"Tm 5d": {"electrons_per_atom": 1.2, "centre_eV": -2.32, "lower_mark_eV": -4.5, "upper_mark_eV": -0.8}, "Ge 4s": {"electrons_per_atom": 0.5, "centre_eV": -6.14, "lower_mark_eV": -6.3, "upper_mark_eV": -5.7}, "Ge 4p": {"electrons_per_atom": 1.0, "centre_eV": -3.35, "lower_mark_eV": -3.9, "upper_mark_eV": -2.2}, "O 2p": {"electrons_per_atom": 5.0, "centre_eV": -1.66, "lower_mark_eV": -4.2, "upper_mark_eV": -0.4}}, "shares_within_0.3_eV_of_the_valence_band_top_percent": {"O 2p": 97, "Tm 5d": 1, "the rest": 2}, "shares_within_0.3_eV_of_the_conduction_band_bottom_percent": {"Ge 4s": 10, "O 2p": 10, "Tm 5d": 3, "Ge 4p": 1, "the rest": 75}, "shares_of_the_highest_filled_state_percent": {"O 2p": 99, "the rest": 1}, "shares_of_the_lowest_empty_state_percent": {"Ge 4s": 10, "O 2p": 7, "Tm 5d": 3, "Ge 4p": 1, "the rest": 79}}, "ground_state": {"method": "r²SCAN", "program": "our DFT code", "energy_above_hull_meV_per_atom": 0, "magnetic_order_without_4f_moments": "none"}, "notes_on_the_results": {"notes": ["The rest of the states lies in shells that aren't named, such as most elements' outer s, or in no orbital, as between the atoms. At the conduction-band bottom it is so large that the named shells are a poor description. Most metals' empty p shells aren't projected on, so their neighbours' counts and shares take in part of that weight."]}, "run_times": {"this_property": ["Our DFT code, r²SCAN single point with density of states (28 atoms, 60 k-points, 495-point k-mesh for the density of states): 36 s on 16 vCPUs (AMD EPYC)."]}}